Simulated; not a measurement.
{"layers_of": "SiH", "formula": "SiH", "series": "Only the coverage changes.", "face": "Ru(0001)", "about": "Part of a network of reactions for the thermal atomic layer deposition of Ru on itself. The slab was cut from the crystal at rev-vdW-DF2's lattice (a = 2.711, c = 4.276 Å), and is 6.4 Å thick, with its lowest 50% of atoms held. In rev-vdW-DF2's tests of this slab with Cl, CO and an adatom, a finer k-mesh than the energies' moved an energy of adsorption by up to 0.01 eV (0.5%), a wider cell (where the site was the same) by 0.01 eV (0.6%), and more held layers by 0.07 eV (3.3%), where the percentages are of those energies' mean size.", "method": "Plane-wave PAW DFT in our DFT code. rev-vdW-DF2 made the structures and vibrations, from starts that learned potentials proposed, and r²SCAN+rVV10, optB88-vdW and RPBE are single points on those structures. optB88-vdW is close kin to rev-vdW-DF2, so their agreement shows little. RPBE has no dispersion, so it binds large fragments too weakly, to the slab and to each other. A star marks what is adsorbed. Energies are electronic, with no zero-point energy unless they say so. PET-MAD ran with D3 dispersion. The slab is Ru64, with its lowest 32 atoms held, in a cell of 1.02 nm² by 22.5 Å, with a dipole correction. Its k-mesh is 2×2 shifted for structures and 3×3 shifted for energies, which are extrapolated from a Gaussian smearing of 0.2 eV. Each energy had a search for lower electronic states. rev-vdW-DF2's also tested for a magnet, and the other methods have spin only where it found one. Each layer is the lowest that was found with every copy whole and touching the slab, and with no atom of the slab over about 1.8 Å from its site. It has to repeat with the cell, so an order that doesn't fit is missed. Copies may not come within bonding distance, of about 1.25 single bonds, except by metal, Si or B atoms, or as bare P. Nothing here tests a layer against breaking up, or against a compound of the film.", "known_errors": ["Against 9 binding energies of H, O and small molecules on Ru, Rh and Ir, derived from measurements, the mean absolute error was 0.33 eV (29% of the mean size) in rev-vdW-DF2, 0.49 (43%) in r²SCAN+rVV10, 0.33 (29%) in optB88-vdW and 0.29 (25%) in RPBE. In rev-vdW-DF2, all of them were too strong. RPBE's error is mostly that of NH₃ and two alkanes, which it binds too weakly or not at all. In rev-vdW-DF2, 7 differences between them of over 0.2 eV (0.61 on average) were 25% off, and 100% had the right sign. So rev-vdW-DF2 missed our pass mark (0.2 eV and 25%, with differences under 50% off and 85% right in sign). Trends between faces are barely tested. No measured case had a halogen, a precursor or a large ligand, or was on Mo or a compound.", "Against the 7 densest layers seen in vacuum on Ru and Rh, the mean absolute error was 0.10 of a layer (17% of the mean size) in rev-vdW-DF2, 0.14 (23%) in r²SCAN+rVV10, 0.10 (17%) in optB88-vdW and 0.08 (14%) in RPBE. Ours end where one more molecule binds by under 30 kT, partly at assumed temperatures, and Cl's and Br's were 56% and 31% too dense in rev-vdW-DF2, though slow sticking may limit the measured ones. Against 2 measured falls of binding with coverage on Ru, the mean absolute error was 0.18 eV (41% of the mean size) in rev-vdW-DF2, 0.15 (34%) in r²SCAN+rVV10, 0.18 (40%) in optB88-vdW and 0.07 (16%) in RPBE. So rev-vdW-DF2 met our pass mark (20% in the layers, and 0.2 eV and 50% in the falls). No measured case was of a large ligand, or on Mo or a compound.", "For 42 random fragments and faces, a search twice as long from another seed differed by 0.010 eV a copy on average over 216 counts (4% of their mean change with coverage), and 0.24 at worst, where no atom of the slab had moved by over 0.8 Å. Where one had, it was 0.037 eV a copy on average over 69 counts (11% of their mean change with coverage), and 0.23 at worst.", "In 54 random cases with no spin in the narrower cells, VASP's r²SCAN+rVV10 gave the changes in a copy's mean energy with coverage within 0.011 eV of this program's on average (2.4% of their mean size), and 0.05 eV at worst."], "search": "At each count the learned potential PET-MAD began 80 to 96 relaxations, of ordered and random arrangements and of changes to the lowest. Another learned potential also ranked the lowest, with short anneals. DFT relaxed up to 4 of each count, and a lower one may exist.", "reaction": "SiH4(g) → SiH* + 1.5 H2(g)", "how_to_read": "A further copy's energy is the mean for those added since the row before. Structures have z from the clean slab's highest atom. Distances between copies leave out H. Only the last listed copy vibrates, with everything else still, and it needn't be a typical one.", "clean_face_in_rev-vdW-DF2": {"sides_Å": [[10.84, 0.0], [-5.42, 9.39]], "repeats_of_its_smallest_cell": 16, "work_function_eV": 5.3, "highest_atoms_Å": "Ru 0.01 1.56 -2.06; Ru -1.35 3.91 -2.06; Ru -2.70 6.26 -2.06; Ru -4.06 8.60 -2.06; Ru 2.72 1.56 -2.06; Ru 1.36 3.91 -2.06; Ru 0.01 6.26 -2.06; Ru -1.35 8.60 -2.06; Ru 5.43 1.56 -2.06; Ru 4.07 3.91 -2.06; Ru 2.72 6.26 -2.06; Ru 1.36 8.60 -2.06; Ru 8.14 1.56 -2.06; Ru 6.78 3.91 -2.06; Ru 5.43 6.26 -2.06; Ru 4.07 8.60 -2.06; Ru 1.36 0.78 0.00; Ru 0.00 3.13 0.00; Ru -1.35 5.48 0.00; Ru -2.71 7.82 0.00; Ru 4.07 0.78 0.00; Ru 2.71 3.13 0.00; Ru 1.36 5.48 0.00; Ru 0.00 7.82 0.00; Ru 6.78 0.78 0.00; Ru 5.42 3.13 0.00; Ru 4.07 5.48 0.00; Ru 2.71 7.82 0.00; Ru 9.49 0.78 0.00; Ru 8.13 3.13 0.00; Ru 6.78 5.48 0.00; Ru 5.42 7.82 0.00"}, "layers": [{"copies": 1, "per_nm²": 1.0, "each_further_copy_eV": {"rev-vdW-DF2": -1.64, "r²SCAN+rVV10": -1.77, "optB88-vdW": -1.51, "RPBE": -1.22, "range": "0.55 eV, 36% of their mean size (0.26 eV without RPBE)", "signs": "agree"}, "in_rev-vdW-DF2": {"copies_by_their_bonds": {"Si to 3 Ru": 1}, "bonds_to_the_slab_Å": {"Si–Ru": "2.38"}, "mean_bader_charge_e": 0.44, "work_function_eV": 5.19, "largest_move_of_a_slab_atom_Å": 0.1, "the_last_copy's_wavenumbers_cm-1": "183 184 365 447 449 2090", "structure_Å": "Si 8.14 1.56 1.76; H 8.15 1.55 3.26"}}, {"copies": 4, "per_nm²": 3.9, "each_further_copy_eV": {"rev-vdW-DF2": -1.8, "r²SCAN+rVV10": -1.97, "optB88-vdW": -1.64, "RPBE": -1.38, "range": "0.59 eV, 35% of their mean size (0.33 eV without RPBE)", "signs": "agree"}, "mean_of_all_copies_eV": {"rev-vdW-DF2": -1.76, "r²SCAN+rVV10": -1.92, "optB88-vdW": -1.61, "RPBE": -1.34}, "in_rev-vdW-DF2": {"copies_by_their_bonds": {"Si to 3 Ru": 4}, "bonds_to_the_slab_Å": {"Si–Ru": "2.33 to 2.41"}, "to_the_nearest_other_copy_Å": "2.81 to 3.10", "contacts_of_bonding_length_between_copies": {"Si–Si": 2}, "mean_bader_charge_e": 0.46, "work_function_eV": 4.83, "largest_move_of_a_slab_atom_Å": 0.11, "the_last_copy's_wavenumbers_cm-1": "196 240 372 478 555 2091", "structure_Å": "Si -4.16 8.67 1.80; H -4.20 8.69 3.30; Si 1.42 2.38 1.82; H 1.39 2.36 3.32; Si -2.71 6.26 1.82; H -2.79 6.22 3.32; Si -1.35 3.80 1.80; H -1.36 3.75 3.30"}}, {"copies": 6, "per_nm²": 5.9, "each_further_copy_eV": {"rev-vdW-DF2": -1.88, "r²SCAN+rVV10": -2.07, "optB88-vdW": -1.69, "RPBE": -1.44, "range": "0.63 eV, 36% of their mean size (0.38 eV without RPBE)", "signs": "agree"}, "mean_of_all_copies_eV": {"rev-vdW-DF2": -1.8, "r²SCAN+rVV10": -1.97, "optB88-vdW": -1.64, "RPBE": -1.37}, "in_rev-vdW-DF2": {"copies_by_their_bonds": {"Si to 3 Ru": 6}, "bonds_to_the_slab_Å": {"Si–Ru": "2.32 to 2.42"}, "to_the_nearest_other_copy_Å": "2.80 to 3.03", "contacts_of_bonding_length_between_copies": {"Si–Si": 5}, "mean_bader_charge_e": 0.46, "work_function_eV": 4.61, "largest_move_of_a_slab_atom_Å": 0.12, "the_last_copy's_wavenumbers_cm-1": "199 274 370 525 572 2089", "structure_Å": "Si -4.17 8.67 1.80; H -4.23 8.70 3.30; Si 5.50 1.63 1.85; H 5.51 1.66 3.35; Si 4.09 7.03 1.81; H 4.08 7.03 3.31; Si 1.46 8.54 1.83; H 1.53 8.51 3.32; Si 3.96 3.98 1.80; H 3.91 4.01 3.30; Si -1.38 8.51 1.85; H -1.39 8.49 3.35"}}, {"copies": 8, "per_nm²": 7.9, "each_further_copy_eV": {"rev-vdW-DF2": -1.68, "r²SCAN+rVV10": -1.82, "optB88-vdW": -1.49, "RPBE": -1.19, "range": "0.63 eV, 41% of their mean size (0.33 eV without RPBE)", "signs": "agree"}, "mean_of_all_copies_eV": {"rev-vdW-DF2": -1.77, "r²SCAN+rVV10": -1.93, "optB88-vdW": -1.6, "RPBE": -1.33}, "in_rev-vdW-DF2": {"copies_by_their_bonds": {"Si to 3 Ru": 8}, "bonds_to_the_slab_Å": {"Si–Ru": "2.31 to 2.47"}, "to_the_nearest_other_copy_Å": "2.76 to 3.03", "contacts_of_bonding_length_between_copies": {"Si–Si": 5}, "mean_bader_charge_e": 0.48, "work_function_eV": 4.42, "largest_move_of_a_slab_atom_Å": 0.28, "the_last_copy's_wavenumbers_cm-1": "229 239 396 553 562 2106", "structure_Å": "Si 0.98 8.82 1.82; H 0.96 8.83 3.32; Si 5.44 5.99 1.87; H 5.42 5.97 3.37; Si -3.81 8.75 1.87; H -3.77 8.75 3.37; Si 4.00 8.76 1.92; H 3.98 8.76 3.42; Si 2.62 6.05 1.84; H 2.56 6.00 3.34; Si 0.03 1.71 1.82; H 0.06 1.80 3.32; Si -2.60 6.20 1.80; H -2.54 6.18 3.30; Si -0.01 4.71 1.80; H -0.02 4.71 3.29"}}, {"copies": 10, "per_nm²": 9.8, "each_further_copy_eV": {"rev-vdW-DF2": -1.6, "r²SCAN+rVV10": -1.72, "optB88-vdW": -1.41, "RPBE": -1.09, "range": "0.63 eV, 43% of their mean size (0.31 eV without RPBE)", "signs": "agree"}, "mean_of_all_copies_eV": {"rev-vdW-DF2": -1.74, "r²SCAN+rVV10": -1.89, "optB88-vdW": -1.56, "RPBE": -1.28}, "in_rev-vdW-DF2": {"copies_by_their_bonds": {"Si to 3 Ru": 10}, "bonds_to_the_slab_Å": {"Si–Ru": "2.31 to 2.46"}, "to_the_nearest_other_copy_Å": "2.67 to 2.99", "contacts_of_bonding_length_between_copies": {"Si–Si": 5}, "mean_bader_charge_e": 0.46, "work_function_eV": 4.31, "largest_move_of_a_slab_atom_Å": 0.27, "the_last_copy's_wavenumbers_cm-1": "232 284 368 540 581 2081", "structure_Å": "Si 2.54 6.30 1.85; H 2.42 6.28 3.35; Si 0.26 1.71 1.82; H 0.30 1.74 3.32; Si 3.86 3.92 1.88; H 3.86 3.84 3.39; Si -0.03 4.69 1.82; H -0.03 4.67 3.31; Si 5.35 1.28 1.85; H 5.27 1.25 3.35; Si -2.65 6.38 1.81; H -2.59 6.44 3.31; Si 4.20 8.39 1.85; H 4.24 8.42 3.35; Si 8.07 1.57 1.88; H 8.09 1.53 3.38; Si -2.74 9.38 1.80; H -2.75 9.37 3.30; Si 6.83 4.03 1.89; H 6.80 4.06 3.39"}}, {"copies": 12, "per_nm²": 11.8, "each_further_copy_eV": {"rev-vdW-DF2": -1.08, "r²SCAN+rVV10": -1.24, "optB88-vdW": -0.83, "RPBE": -0.57, "range": "0.67 eV, 72% of their mean size (0.41 eV without RPBE)", "signs": "agree"}, "mean_of_all_copies_eV": {"rev-vdW-DF2": -1.63, "r²SCAN+rVV10": -1.78, "optB88-vdW": -1.44, "RPBE": -1.16}, "in_rev-vdW-DF2": {"copies_by_their_bonds": {"Si to 3 Ru": 12}, "bonds_to_the_slab_Å": {"Si–Ru": "2.31 to 2.45"}, "to_the_nearest_other_copy_Å": "2.54 to 2.85", "contacts_of_bonding_length_between_copies": {"Si–Si": 16}, "mean_bader_charge_e": 0.47, "work_function_eV": 4.14, "largest_move_of_a_slab_atom_Å": 0.27, "the_last_copy's_wavenumbers_cm-1": "271 312 369 568 624 2086", "structure_Å": "Si 5.47 4.75 1.82; H 5.49 4.82 3.32; Si 2.92 6.26 1.86; H 2.91 6.16 3.36; Si 1.55 3.82 1.87; H 1.52 3.83 3.37; Si 3.98 2.32 1.83; H 3.93 2.31 3.34; Si 5.44 -0.07 1.80; H 5.48 -0.08 3.30; Si -2.91 6.28 1.82; H -2.92 6.23 3.32; Si 7.83 1.63 1.84; H 7.79 1.59 3.34; Si 4.08 8.52 1.91; H 4.04 8.62 3.42; Si 0.00 6.49 1.86; H -0.02 6.49 3.36; Si -3.93 8.68 1.85; H -3.83 8.72 3.35; Si -1.50 3.86 1.87; H -1.42 3.90 3.37; Si 0.11 1.51 1.89; H 0.08 1.57 3.39"}}, {"copies": 14, "per_nm²": 13.8, "each_further_copy_eV": {"rev-vdW-DF2": 0.31, "r²SCAN+rVV10": 0.18, "optB88-vdW": 0.6, "RPBE": 0.76, "range": "0.58 eV, 125% of their mean size (0.42 eV without RPBE)", "signs": "agree"}, "mean_of_all_copies_eV": {"rev-vdW-DF2": -1.35, "r²SCAN+rVV10": -1.5, "optB88-vdW": -1.15, "RPBE": -0.89}, "in_rev-vdW-DF2": {"copies_by_their_bonds": {"Si to 3 Ru": 14}, "bonds_to_the_slab_Å": {"Si–Ru": "2.31 to 2.40"}, "to_the_nearest_other_copy_Å": "2.48 to 2.83", "contacts_of_bonding_length_between_copies": {"Si–Si": 27}, "mean_bader_charge_e": 0.49, "work_function_eV": 3.93, "largest_move_of_a_slab_atom_Å": 0.22, "the_last_copy's_wavenumbers_cm-1": "274 289 374 571 589 2077", "structure_Å": "Si 1.10 8.46 1.85; H 1.13 8.48 3.35; Si -1.36 7.04 1.78; H -1.35 7.04 3.28; Si -3.81 8.46 1.85; H -3.83 8.47 3.36; Si 5.31 1.48 1.90; H 5.49 1.53 3.39; Si 2.83 1.48 1.90; H 2.66 1.53 3.39; Si 2.58 6.21 1.90; H 2.71 6.33 3.39; Si 5.56 6.20 1.90; H 5.43 6.32 3.39; Si 0.01 1.57 1.89; H 0.01 1.57 3.39; Si 1.34 4.05 1.90; H 1.30 3.88 3.39; Si 6.80 4.05 1.90; H 6.84 3.87 3.39; Si 4.07 8.59 1.89; H 4.07 8.60 3.39; Si 4.07 3.91 1.94; H 4.07 3.91 3.44; Si 8.12 1.57 1.88; H 8.13 1.57 3.38; Si -1.35 4.20 1.85; H -1.35 4.18 3.35"}}, {"copies": 15, "per_nm²": 14.7, "each_further_copy_eV": {"rev-vdW-DF2": 1.18, "r²SCAN+rVV10": 1.12, "optB88-vdW": 1.56, "RPBE": 1.54, "range": "0.44 eV, 33% of their mean size (0.44 eV without RPBE)", "signs": "agree"}, "mean_of_all_copies_eV": {"rev-vdW-DF2": -1.18, "r²SCAN+rVV10": -1.33, "optB88-vdW": -0.97, "RPBE": -0.72}, "in_rev-vdW-DF2": {"copies_by_their_bonds": {"Si to 3 Ru": 15}, "bonds_to_the_slab_Å": {"Si–Ru": "2.32 to 2.42"}, "to_the_nearest_other_copy_Å": "2.40 to 2.70", "contacts_of_bonding_length_between_copies": {"Si–Si": 42}, "mean_bader_charge_e": 0.45, "work_function_eV": 3.99, "largest_move_of_a_slab_atom_Å": 0.23, "the_last_copy's_wavenumbers_cm-1": "290 299 357 581 587 2094", "structure_Å": "Si 5.42 1.49 1.92; H 5.42 1.62 3.42; Si 1.36 4.09 1.91; H 1.22 3.84 3.39; Si -1.20 8.52 1.91; H -1.50 8.53 3.39; Si -1.36 4.09 1.91; H -1.21 3.83 3.39; Si -2.56 6.17 1.91; H -2.71 6.42 3.39; Si 1.20 8.52 1.91; H 1.50 8.53 3.39; Si 8.12 1.57 1.86; H 8.14 1.56 3.36; Si 2.56 6.17 1.91; H 2.71 6.41 3.39; Si 4.07 8.61 1.88; H 4.04 8.59 3.38; Si 6.84 3.95 1.92; H 6.73 3.88 3.42; Si 5.42 6.24 1.87; H 5.42 6.27 3.36; Si -4.07 8.61 1.88; H -4.04 8.59 3.38; Si 4.01 3.94 1.92; H 4.11 3.89 3.42; Si 2.73 1.58 1.87; H 2.70 1.56 3.36; Si 0.00 1.56 1.88; H 0.00 1.60 3.38"}}, {"copies": 16, "per_nm²": 15.7, "each_further_copy_eV": {"rev-vdW-DF2": 1.06, "r²SCAN+rVV10": 0.92, "optB88-vdW": 1.5, "RPBE": 1.53, "range": "0.61 eV, 49% of their mean size (0.58 eV without RPBE)", "signs": "agree"}, "mean_of_all_copies_eV": {"rev-vdW-DF2": -1.04, "r²SCAN+rVV10": -1.19, "optB88-vdW": -0.81, "RPBE": -0.58}, "in_rev-vdW-DF2": {"copies_by_their_bonds": {"Si to 3 Ru": 16}, "bonds_to_the_slab_Å": {"Si–Ru": "2.36"}, "to_the_nearest_other_copy_Å": "2.71", "contacts_of_bonding_length_between_copies": {"Si–Si": 48}, "mean_bader_charge_e": 0.45, "work_function_eV": 3.85, "largest_move_of_a_slab_atom_Å": 0.12, "the_last_copy's_wavenumbers_cm-1": "279 279 338 549 549 2085", "structure_Å": "Si 1.36 3.91 1.89; H 1.35 3.91 3.39; Si 4.07 8.60 1.89; H 4.06 8.61 3.39; Si -1.35 3.91 1.89; H -1.36 3.91 3.39; Si 8.13 1.57 1.89; H 8.13 1.57 3.39; Si 0.00 6.26 1.89; H 0.00 6.26 3.39; Si 2.71 6.26 1.89; H 2.71 6.26 3.39; Si 5.42 6.26 1.89; H 5.42 6.26 3.39; Si -4.06 8.61 1.89; H -4.07 8.61 3.39; Si 2.71 1.56 1.89; H 2.71 1.57 3.39; Si 6.78 3.91 1.89; H 6.78 3.91 3.39; Si -2.71 6.26 1.89; H -2.71 6.26 3.39; Si -1.35 8.61 1.89; H -1.36 8.61 3.39; Si 0.00 1.57 1.89; H 0.00 1.57 3.39; Si 1.35 8.61 1.89; H 1.35 8.61 3.39; Si 4.07 3.91 1.89; H 4.07 3.91 3.39; Si 5.42 1.56 1.89; H 5.42 1.57 3.39"}}], "denser_layers": "With 17 copies DFT's relaxations left no such layer: a copy broke up (1 start). So the last row is where the search ended, and a real layer may saturate before or after it.", "unevenness": "In rev-vdW-DF2 these counts lie above patches of a thinner and a denser layer: 4 (0.16 eV a cell). Either the copies gather into islands, or the cell or the search missed a lower arrangement.", "whether_the_methods_agree_on_further_copies": {"margin_eV": 0.05, "on_each_member's_sign": {"agree": 9, "disagree": 0}, "on_each_pair's_order": {"agree": 33, "disagree": 0, "too_close_to_tell": 3}}, "run_times": ["a search for a fragment's layers with the learned potential PET-MAD (100 atoms): 1,507 s on 16 vCPUs (AMD EPYC).", "anneals by molecular dynamics, and relaxations with a learned potential, and not DFT, 10 runs (66 to 98 atoms): 80 to 145 s each on one shared H100.", "relaxations with a learned potential, and not DFT, 10 runs (66 to 98 atoms): 1 to 5 s each on one shared H100.", "rev-vdW-DF2 relaxation of a slab in our DFT code, 34 runs (64 to 98 atoms): 29 to 208 s each on 16 vCPUs (AMD EPYC).", "rev-vdW-DF2 single point on a slab in our DFT code, with a search for lower electronic states, 11 runs (64 to 96 atoms): 16 to 330 s each on 16 vCPUs (AMD EPYC, Intel Xeon).", "r²SCAN+rVV10 single point on a slab in our DFT code, with a search for lower electronic states, 10 runs (64 to 96 atoms): 93 to 172 s each on 16 vCPUs (AMD EPYC).", "optB88-vdW single point on a slab in our DFT code, with a search for lower electronic states, 10 runs (64 to 96 atoms): 32 to 46 s each on 16 vCPUs (AMD EPYC).", "RPBE single point on a slab in our DFT code, with a search for lower electronic states, 10 runs (64 to 96 atoms): 24 to 37 s each on 16 vCPUs (AMD EPYC).", "rev-vdW-DF2 force constants of an adsorbate by finite differences in our DFT code, 9 runs (66 to 96 atoms): 112 to 189 s each on 16 vCPUs (AMD EPYC, Intel Xeon)."]}